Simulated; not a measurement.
{"formula": "CrHCl4", "space_group": "C2/c", "property": "magnetic ground state among collinear orders", "method": {"name": "r²SCAN+U+rVV10 (U = 1 eV on Cr)", "program": "dft", "known_error": "On oxides and halides with a U in our tests, it told rightly whether a magnet has a net moment or is an antiferromagnet in 158 of 184, missed measured ordered moments by 0.3 μB on average, and gave an order to 10 of 11 that really have none. Its competing phases and elements may have used any of our builds. Put on one zero, their energies agreed within 0.13 meV per atom in nine of ten, but about one magnetic run in fifty ended in another state."}, "notes": ["The moments are spins alone, and a site's is that within a sphere whose radius is about 0.4 of its atom's shortest bond.", "In our tests on five chlorides and bromides, the gap in r²SCAN with a U was up to 1.5 eV too narrow."], "caution": "Some of these results are doubtful; see the notes after them.", "values": {"magnetic_order": "antiferromagnetic", "kind_of_order_is_decided_in_this_method": false, "net_moment_μB_per_formula_unit": 0.0, "site_moments_μB": {"Cr": [2.73, -2.73]}, "list_of_orders": [{"order": "the ground state's order (spins opposed in none of the Cr–Cr pairs at 3.46 Å, all at 5.58 Å and half at 7.69 Å)", "energy_meV_per_magnetic_atom": -0.4}, {"order": "parallel spins", "energy_meV_per_magnetic_atom": 0}, {"order": "spins opposed in none of the Cr–Cr pairs at 3.46 Å, none at 5.58 Å and all at 7.69 Å", "energy_meV_per_magnetic_atom": 0.1}, {"order": "spins opposed in half of the Cr–Cr pairs at 3.46 Å, all at 5.58 Å and all at 7.69 Å", "energy_meV_per_magnetic_atom": 5.9}, {"order": "spins opposed in all of the Cr–Cr pairs at 3.46 Å, all at 5.58 Å and half at 7.69 Å", "energy_meV_per_magnetic_atom": 11.7}]}, "structure": {"cell": {"a": 5.575, "b": 16.614, "c": 6.023, "beta": 94.2}, "sites": [["Cr", "4e", 0, 0.0514, 0.25], ["H", "4e", 0, 0.6461, 0.25], ["Cl", "8f", 0.2322, 0.0492, 0.5901], ["Cl", "8f", 0.2502, 0.1525, 0.1174]], "relaxed_in": "r²SCAN+U+rVV10 (U = 1 eV on Cr)", "starting_structure": "a calculated one from the Alexandria database"}, "ground_state": {"method": "r²SCAN+U+rVV10", "program": "dft", "energy_above_hull_meV_per_atom": 60}, "notes_on_the_results": {"notes": ["By their coarse meshes of k-points, the list's energies can be several meV off.", "The magnetic order is undecided, since the lowest states are too close to rank with confidence. One of them has a net moment of 3.0 μB per formula unit, and the values are for another. Spins are parallel out to 3.46 Å, and opposed in all of the Cr–Cr pairs at 5.58 Å and in none at 6.02 Å. The spins form alternating (110) layers, 5.3 Å apart.", "This is the lowest state found from 12 collinear starts. The list's distances and energies, per Cr, are from rougher runs with fewer k-points, on the structure relaxed from parallel spins. With the full k-points, and relaxed only where that promised a gain, this state lies 0.4 meV per Cr below parallel spins. Relaxing this order promised next to no gain, so its structure is the one to which the parallel start relaxed. The gap depends on the order: in r²SCAN+U+rVV10 and on the same k-points, another state, with a net moment of 3.0 μB per formula unit, has a gap that is 0.21 eV narrower. The list leaves out further states, from +6.0 up."]}}